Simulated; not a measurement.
{"material": "amorphous ZrSiO₄", "defect": "interstitial Ag", "method": "These results are calculated by density functional theory, in the hybrid HSE06 unless a key names another functional. The film is modelled by 6 periodic cells, with no surface, which were chosen from 8 for a low energy, a wide gap and few dangling bonds. First the learned potential PET-MAD-S 1.6 quenched them from the melt at about 70 K/ps, with springs to keep hot anions from pairing. r²SCAN then aged each by keeping whichever of over 100 local disturbances lowered it, and r²SCAN+rVV10 relaxed it to zero stress. Plain r²SCAN then relaxed its atoms once more. Each site is a random hollow of a cell. The film only relaxes about the defect, and isn't melted or annealed with it, so an impurity that was there during growth may be bonded otherwise. The search can move the defect by a bond or more, and to another place at each charge. Our plane-wave PAW DFT code relaxed each charge at fixed volume and spin, first in r²SCAN (500 eV) from distorted starts and from the neighbouring charges' structures, and then in HSE06 (450 eV) from the best of those, and at some sites also from the bond that two holes make in the cell with nothing added, at Γ. Spin–orbit coupling and zero-point motion are left out. Charged cells have Kumagai and Oba's correction, and vertical levels that of Gake et al., both in our own code, with the film's dielectric constants from perturbation theory in r²SCAN, at Γ in one to three of its cells. A carrier that is trapped away from the defect gets a point charge of its own, even in a neutral cell. Where such a neutral has one pair and no spin, the defect's point charge is shifted by the dipole of the ions' moves. With a distant carrier the correction is rough, and can be off by more than the error stated below.", "known_error": "In our tests, mostly on vacancies, H and main-group guests in oxides and nitrides, a site's thermodynamic level in HSE06 moved by 0.05 eV in VASP at the same structures (root mean square), by 0.2 in a cell four times as large, and by 0.2 with 60% more starts, which moved a mean of six sites by 0.1. Most hardly moved, and a few by 1 eV or more. Those starts moved HSE06's vertical levels by 0.4 eV, and formation energies in both HSE06 and r²SCAN by 0.2, apart from two sites in Si₃N₄. Where we compared them, HSE06's gaps of such cells lay from about 1.5 eV under measured ones (SiO₂ and AlN) to about 1 over (Nb₂O₅), so whether a level near an edge is in a real film's gap isn't settled.", "check_against_measurements": "In HSE06, eleven vertical levels in amorphous oxides were 0.9 eV from measured absorption, photoemission and detrapping energies (root mean square), which misses our bar of 0.6, though an absorption also has the attraction that these leave out. The error in a change was 1.2 eV, against 2.1 for predicting none. HSE06's thermodynamic levels in two silicate glasses failed against redox potentials in melts: under 80% of pairs were in order, and changes were worse than predicting none. A melt compensates each charge and these cells don't, and the errors follow the defect's charge, by about 1 eV for each unit.", "definitions": "A level is the Fermi level at which two relaxed charges are equal in energy, whatever barrier lies between them. A vertical level keeps the atoms of its first charge, and has no attraction between electron and hole. Each method's edges are its own highest filled and lowest empty levels of the same cell with nothing added. They can be tail states, and they and the film's own traps can lie on the miscoordinated atoms that a fast quench leaves. U is the level at which a charge gains an electron less that at which it loses one. It is given only at sites where every carrier is on or beside the defect, and the spin on the Ag changes in both steps with no bond between anions made or broken, so its mean needn't be the difference of the mean levels. A carrier counts as spread if under about half of it lies in a sphere of 15 atoms' volume. So small a cell can't hold a shallow, hydrogen-like state. A state with no unpaired electron is spin-restricted. Each method has its own state of each charge, which is the lowest that it found before any correction, except that one with a spread carrier has to be 0.7 eV lower to count, and one with a carrier trapped elsewhere 0.5 eV. Charges that weren't tried can be lower, as the film itself can trap further carriers. A bond is any contact within 0.45 Å of the covalent radii's sum that no third atom bridges at over 80°. But two cations, or two anions, that have two N or O neighbours in common count as bonded only if they share a filled orbital near the gap. Formation energies have the Fermi level at the method's own valence edge, and exchange atoms with fcc Ag. They leave out what the glass itself gained, where undoing the defect shows a gain. If the Ag held all the change, its formal valence would be the charge. An atom's spin or share is that in its Voronoi cell. Where a state lists contacts between the film's cations, two that have an N or O neighbour in common appear only if they share a filled orbital near the gap. A real bond can be missing from that list.", "charges_tried": ["+3", "+2", "+1", "0", "−1"], "site": "1 of 6", "place_angstrom": [7.91, 6.76, 8.44], "the_host_cells_atoms_by_number_of_bonds_in_r2scan": {"O": {"2": 33, "3": 36, "4": 3}, "Si": {"4": 18}, "Zr": {"5": 2, "6": 8, "7": 8}}, "structure_before_relaxing_made_from_the_r2scan_host": {"lattice_angstrom": [[11.084, 0.265, -0.068], [0.266, 10.973, -0.042], [-0.077, -0.032, 11.637]], "positions_angstrom": {"O1": [9.82, 7.13, 3.69], "O2": [6.81, 10.39, -0.11], "O3": [0.65, 6.3, 7.88], "O4": [3.04, 5.74, 3.39], "O5": [5.1, 5.88, 1.93], "O6": [3.77, 9.4, 2.96], "O7": [9.84, 10.8, 1.28], "O8": [6.15, 8.23, 4.03], "O9": [10.54, 1.87, 10.4], "O10": [9.14, 4.56, 3.2], "O11": [3.61, 0.54, 6.44], "O12": [2.41, 5.33, 5.92], "O13": [9.44, 2.36, 5.81], "O14": [3.63, 9.75, 8.67], "O15": [0.62, 1.64, 1.38], "O16": [1.26, 1.11, 7.42], "O17": [5.19, 9.36, 6.3], "O18": [3.4, 1.99, 8.78], "O19": [8.19, 1.02, 10.53], "O20": [6.31, 7.93, 1.06], "O21": [9.7, 0.48, 8.25], "O22": [0.41, 2.14, 4.1], "O23": [9.75, 4.09, 0.67], "O24": [5.47, 8.5, 10.26], "O25": [9.22, 1.44, 3.34], "O26": [6.6, 11.03, 8.93], "O27": [5.15, 2.72, 3.49], "O28": [2.81, 7.47, 1.52], "O29": [5.91, 5.91, 10.99], "O30": [4.7, 3.52, 0.77], "O31": [2.58, 11.62, 3.25], "O32": [2.23, 10.15, 1.15], "O33": [3.21, 5.61, 11.14], "O34": [-0.2, 10.83, 5.17], "O35": [10.44, 7.26, 10.0], "O36": [5.66, 1.77, 10.92], "O37": [8.77, 8.61, 8.5], "O38": [7.02, 0.33, 2.56], "O39": [8.23, 7.01, 6.43], "O40": [6.8, 1.05, 5.56], "O41": [7.72, 5.67, 1.35], "O42": [0.64, 8.27, 0.5], "O43": [2.64, 7.86, 10.18], "O44": [11.5, 5.07, 9.98], "O45": [0.98, 8.96, 3.02], "O46": [5.12, 11.03, 4.19], "O47": [3.79, 7.74, 5.06], "O48": [10.28, 8.83, 6.35], "O49": [7.5, 3.05, 1.66], "O50": [4.28, 0.6, 1.42], "O51": [0.59, 4.91, 3.74], "O52": [8.47, 2.7, 8.61], "O53": [1.67, 10.47, 10.31], "O54": [1.19, 5.09, 0.95], "O55": [7.66, 9.38, 6.22], "O56": [7.71, 4.5, 6.45], "O57": [4.53, 4.56, 9.02], "O58": [5.95, 7.52, 7.99], "O59": [5.62, 3.04, 6.74], "O60": [8.12, 8.2, 10.94], "O61": [3.11, 2.89, 6.31], "O62": [2.38, 3.17, 2.58], "O63": [5.27, 5.6, 5.72], "O64": [3.52, 6.6, 7.83], "O65": [8.94, 9.84, 3.62], "O66": [9.41, 5.48, 8.22], "O67": [10.05, 5.34, 5.6], "O68": [1.21, 8.91, 8.28], "O69": [1.12, 7.1, 4.92], "O70": [1.86, 9.39, 5.95], "O71": [2.33, 3.05, 11.3], "O72": [10.15, 9.88, 10.37], "Si73": [9.38, 8.56, 10.0], "Si74": [1.81, 5.68, 4.46], "Si75": [3.42, 10.78, 2.12], "Si76": [9.24, 1.53, 9.41], "Si77": [8.89, 5.51, 6.68], "Si78": [2.78, 1.64, 7.34], "Si79": [8.79, 8.51, 6.91], "Si80": [10.12, 5.56, 3.99], "Si81": [6.32, 6.26, 0.89], "Si82": [6.64, 0.58, 10.47], "Si83": [10.74, 6.03, 8.91], "Si84": [1.71, 8.65, 1.64], "Si85": [10.19, 1.62, 4.61], "Si86": [8.52, 4.29, 1.71], "Si87": [2.29, 9.29, 9.44], "Si88": [1.38, 1.95, 2.82], "Si89": [8.92, 11.12, 2.53], "Si90": [6.65, 8.75, 11.36], "Zr91": [0.4, 3.31, -0.05], "Zr92": [5.95, 7.39, 5.97], "Zr93": [6.93, 10.21, 4.43], "Zr94": [1.34, 6.52, 11.27], "Zr95": [3.6, 9.84, 5.12], "Zr96": [5.77, 2.05, 1.76], "Zr97": [4.45, 6.58, 9.76], "Zr98": [10.69, 8.82, 4.27], "Zr99": [4.88, 1.88, 5.24], "Zr100": [4.35, 7.42, 3.09], "Zr101": [1.96, 7.36, 6.81], "Zr102": [3.2, 4.63, 1.51], "Zr103": [4.08, 3.05, 10.37], "Zr104": [0.37, 10.51, 7.14], "Zr105": [11.0, 0.06, 11.61], "Zr106": [4.13, 4.61, 6.97], "Zr107": [7.69, 2.56, 6.78], "Zr108": [5.52, 9.49, 8.31], "Ag109": [7.91, 6.76, 8.44]}}, "gap_in_hse06_ev": 5.65, "gap_in_r2scan_ev": 4.43, "levels": [{"charges": "+3/+2", "above_valence_edge_in_hse06_ev": 1.1, "below_conduction_edge_in_hse06_ev": 4.55, "above_valence_edge_in_r2scan_ev": -0.39, "notes_on_hse06": ["Here a carrier lies mainly on the film's atoms beyond the defect's first neighbours at charge +3, in a trap that the film has anyway or that the defect made."]}, {"charges": "+2/+1", "above_valence_edge_in_hse06_ev": 0.37, "below_conduction_edge_in_hse06_ev": 5.28, "above_valence_edge_in_r2scan_ev": 0.06}, {"charges": "+1/0", "above_valence_edge_in_hse06_ev": 5.21, "below_conduction_edge_in_hse06_ev": 0.44, "above_valence_edge_in_r2scan_ev": 4.38}, {"charges": "0/−1", "above_valence_edge_in_hse06_ev": 5.03, "below_conduction_edge_in_hse06_ev": 0.62, "above_valence_edge_in_r2scan_ev": 4.09}, {"charges": "+3/+1", "above_valence_edge_in_hse06_ev": 0.74, "below_conduction_edge_in_hse06_ev": 4.92, "above_valence_edge_in_r2scan_ev": -0.17, "notes_on_hse06": ["Here a carrier lies mainly on the film's atoms beyond the defect's first neighbours at charge +3, in a trap that the film has anyway or that the defect made."]}, {"charges": "+1/−1", "above_valence_edge_in_hse06_ev": 5.12, "below_conduction_edge_in_hse06_ev": 0.53, "above_valence_edge_in_r2scan_ev": 4.24}], "vertical_levels": [{"from_charge": "+2", "to_charge": "+1", "above_valence_edge_in_hse06_ev": 1.6, "below_conduction_edge_in_hse06_ev": 4.05}, {"from_charge": "0", "to_charge": "+1", "above_valence_edge_in_hse06_ev": 3.79, "below_conduction_edge_in_hse06_ev": 1.86}, {"from_charge": "−1", "to_charge": "0", "above_valence_edge_in_hse06_ev": 3.88, "below_conduction_edge_in_hse06_ev": 1.78}], "u_by_charge_in_hse06_ev": {"+1": 4.84, "0": -0.18}, "gained_by_the_glass_itself_in_r2scan_ev": 0.02, "states_in_hse06": [{"charge": "+3", "unpaired_electrons": 0, "carriers": "some trapped elsewhere in the film", "lowest_of_the_charges_tried_at_fermi_levels": "below 0.74 eV", "formation_energy_in_r2scan_ev": -1.53, "correction_included_in_hse06_ev": 1.98, "bonds_of_the_added_Ag": "O at 2.29, O at 2.35 Å", "new_bonds_between_anions": ["O30–O71 at 1.46 Å"], "trapped_pairs": [{"what": "two holes, in a new bond", "mainly_on": [{"atom": "O30", "from_the_added_atom_angstrom": 4.2, "bonds": "O at 1.46, Zr at 2.10, Zr at 2.23, Zr at 2.38 Å"}, {"atom": "O71", "from_the_added_atom_angstrom": 5.1, "bonds": "O at 1.46, Zr at 2.09, Zr at 2.34 Å"}]}], "other_minima": [{"uncorrected_energy_over_this_in_hse06_ev": 0.83, "unpaired_electrons": 2}, {"uncorrected_energy_over_this_in_hse06_ev": 1.0, "unpaired_electrons": 0, "carriers": "on or beside the defect"}], "unpaired_electrons_tried_in_either_method": [0, 2], "starts": {"HSE06": 3, "r²SCAN": 17}, "largest_force_ev_per_angstrom": 0.016, "relaxed_positions_of_atoms_that_moved_over_0.15_angstrom": {"O2": [6.71, 10.55, -0.18], "O3": [0.96, 6.37, 8.4], "O8": [6.06, 8.2, 4.19], "O14": [3.91, 10.04, 8.94], "O15": [0.69, 1.82, 1.34], "O17": [4.81, 9.18, 6.57], "O18": [3.29, 2.47, 8.58], "O23": [9.5, 4.1, 0.58], "O26": [6.68, 11.21, 8.81], "O27": [5.16, 2.49, 3.37], "O28": [2.98, 7.33, 1.49], "O30": [4.4, 3.38, 0.71], "O32": [2.11, 9.98, 1.18], "O33": [3.3, 5.35, 10.66], "O35": [10.22, 7.14, 10.0], "O36": [5.73, 1.98, 10.76], "O37": [8.62, 8.65, 8.58], "O42": [0.86, 7.91, 0.24], "O43": [2.9, 7.86, 10.03], "O44": [11.32, 4.89, 9.96], "O45": [0.9, 8.52, 2.87], "O46": [5.16, 10.86, 4.3], "O48": [10.11, 8.92, 6.42], "O49": [7.27, 3.14, 1.6], "O50": [4.23, 0.42, 1.43], "O54": [1.3, 5.01, 0.7], "O55": [7.4, 9.38, 6.4], "O57": [5.01, 4.66, 8.8], "O60": [8.15, 8.37, 11.11], "O61": [3.15, 2.86, 6.04], "O62": [2.41, 3.26, 2.71], "O63": [5.23, 5.52, 5.57], "O64": [3.73, 6.57, 7.64], "O66": [9.47, 5.51, 8.07], "O68": [1.56, 9.04, 8.16], "O69": [0.99, 7.01, 5.12], "O70": [1.68, 9.33, 5.75], "O71": [3.06, 2.91, 11.77], "Si75": [3.31, 10.66, 2.11], "Si78": [2.74, 1.75, 7.19], "Si79": [8.65, 8.53, 6.98], "Si82": [6.67, 0.71, 10.37], "Si84": [1.72, 8.37, 1.51], "Si86": [8.34, 4.33, 1.73], "Si87": [2.53, 9.39, 9.45], "Zr91": [0.14, 3.38, 0.06], "Zr92": [5.69, 7.35, 6.08], "Zr94": [1.54, 6.38, 10.78], "Zr96": [5.79, 1.75, 1.74], "Zr97": [4.7, 6.67, 9.55], "Zr102": [3.09, 4.74, 1.63], "Zr103": [4.27, 3.31, 10.11], "Zr106": [4.18, 4.53, 6.84], "Zr108": [5.7, 9.55, 8.34], "Ag109": [7.51, 4.47, 9.89]}}, {"charge": "+2", "unpaired_electrons": 1, "carriers": "on or beside the defect", "formation_energy_in_r2scan_ev": -1.92, "correction_included_in_hse06_ev": 1.13, "bonds_of_the_added_Ag": "O at 2.12, O at 2.18, O at 2.24 Å", "atoms_with_most_spin": [{"atom": "Ag109", "spin": 0.48}, {"atom": "O57", "spin": 0.25, "from_the_added_atom_angstrom": 2.2, "bonds": "Zr at 2.19, Zr at 2.22, Ag at 2.24, Zr at 2.25 Å"}, {"atom": "O29", "spin": 0.12, "from_the_added_atom_angstrom": 2.1, "bonds": "Si at 1.65, Ag at 2.12, Zr at 2.19 Å"}], "other_minima": [{"uncorrected_energy_over_this_in_hse06_ev": 3.34, "unpaired_electrons": 1, "carriers": "some trapped elsewhere in the film"}], "unpaired_electrons_tried_in_either_method": [1], "starts": {"HSE06": 3, "r²SCAN": 17}, "largest_force_ev_per_angstrom": 0.032, "relaxed_positions_of_atoms_that_moved_over_0.15_angstrom": {"O2": [6.68, 10.46, -0.16], "O18": [3.33, 2.63, 8.44], "O21": [9.56, 0.77, 8.12], "O29": [6.11, 5.87, 11.01], "O33": [3.32, 5.43, 10.98], "O36": [5.56, 1.87, 10.82], "O45": [0.92, 8.79, 2.99], "O52": [8.26, 2.86, 8.82], "O56": [7.7, 4.4, 6.61], "O57": [5.06, 4.6, 9.05], "O58": [5.8, 7.48, 8.01], "O60": [8.17, 8.36, 10.97], "O61": [3.16, 2.89, 5.96], "O64": [3.45, 6.34, 7.99], "O71": [2.2, 2.85, 11.05], "O72": [10.21, 9.99, 10.26], "Si78": [2.75, 1.8, 7.16], "Zr103": [3.95, 3.22, 10.4], "Ag109": [7.11, 4.36, 9.9]}}, {"charge": "+1", "unpaired_electrons": 0, "carriers": "on or beside the defect", "lowest_of_the_charges_tried_at_fermi_levels": "above 0.74 eV and below 5.12 eV", "formation_energy_in_r2scan_ev": -1.86, "correction_included_in_hse06_ev": 0.43, "bonds_of_the_added_Ag": "O at 2.27, O at 2.28 Å", "unpaired_electrons_tried_in_either_method": [0, 2], "starts": {"HSE06": 3, "r²SCAN": 17}, "largest_force_ev_per_angstrom": 0.016, "relaxed_positions_of_atoms_that_moved_over_0.15_angstrom": {"Ag109": [7.43, 4.38, 9.97]}}, {"charge": "0", "unpaired_electrons": 1, "carriers": "on or beside the defect", "formation_energy_in_r2scan_ev": 2.52, "bonds_of_the_added_Ag": "O at 2.43, O at 2.51, Zr at 3.08 Å", "atoms_with_most_spin": [{"atom": "Ag109", "spin": 0.4}, {"atom": "Zr103", "spin": 0.19, "from_the_added_atom_angstrom": 3.1, "bonds": "O at 2.01, O at 2.03, O at 2.10, O at 2.12, O at 2.17, Ag at 3.08 Å"}], "other_minima": [{"uncorrected_energy_over_this_in_hse06_ev": -0.37, "unpaired_electrons": 1, "carriers": "some trapped elsewhere in the film"}, {"uncorrected_energy_over_this_in_hse06_ev": -0.3, "unpaired_electrons": 1, "carriers": "some trapped elsewhere in the film"}], "unpaired_electrons_tried_in_either_method": [1], "starts": {"HSE06": 3, "r²SCAN": 21}, "largest_force_ev_per_angstrom": 0.039, "relaxed_positions_of_atoms_that_moved_over_0.15_angstrom": {"O2": [6.95, 10.28, -0.12], "O36": [5.61, 1.58, 11.02], "O52": [8.62, 2.72, 8.57], "O57": [4.31, 4.6, 9.02], "O60": [8.12, 8.07, 10.85], "Ag109": [7.04, 3.97, 9.93]}}, {"charge": "−1", "unpaired_electrons": 0, "carriers": "on or beside the defect", "lowest_of_the_charges_tried_at_fermi_levels": "above 5.12 eV", "formation_energy_in_r2scan_ev": 6.61, "correction_included_in_hse06_ev": -0.13, "bonds_of_the_added_Ag": "O at 2.53, Zr at 2.86 Å", "unpaired_electrons_tried_in_either_method": [0], "starts": {"HSE06": 2, "r²SCAN": 29}, "largest_force_ev_per_angstrom": 0.017, "relaxed_positions_of_atoms_that_moved_over_0.15_angstrom": {"O2": [7.06, 10.25, -0.18], "O3": [0.84, 6.27, 7.89], "O19": [8.21, 1.13, 10.42], "O33": [3.18, 5.74, 11.32], "O36": [5.62, 1.5, 11.07], "O52": [8.92, 2.77, 8.49], "O57": [4.01, 4.63, 9.03], "O58": [6.19, 7.65, 7.94], "O59": [5.59, 3.15, 6.59], "O60": [8.13, 8.0, 10.82], "O64": [3.7, 6.82, 7.75], "O66": [9.52, 5.59, 8.18], "O71": [2.42, 3.15, 11.37], "Si76": [9.39, 1.54, 9.37], "Zr97": [4.29, 6.53, 9.83], "Zr103": [4.23, 2.91, 10.32], "Ag109": [6.84, 3.77, 9.53]}}]}